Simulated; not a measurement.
{"formula": "Cu2CdGeSe3S", "space_group": "Cm", "property": "point defect", "of": {"defect": "Al on Ge's site"}, "method": {"name": "HSE06 supercell at one k-point, with the atoms held where r²SCAN left them after a search in PBEsol, and corrected for its size", "program": "VASP 6.6.1, with our DFT code for the band gap and the permittivities, and pydefect 0.10.1 for the correction"}, "notes": ["Only the nearest neighbours are listed, so longer bonds may be left out.", "A shallow level's depth isn't the hybrid's own, since the model takes its mass and permittivity from the study in r²SCAN.", "The remaining notes are on the crystal's structure and ground state.", "r²SCAN puts Cu's and Ag's filled d levels too high, so such a compound's gap is typically 0.6 to 1.1 eV too narrow, and can close."], "caution": "Some of these results are doubtful; see the notes after them.", "structure": {"cell": {"a": 8.054, "b": 8.074, "c": 6.76, "beta": 126.05}, "sites": [["Cu", "4b", 0, 0.2356, 0], ["Cd", "2a", 0.4869, 0, 0.4781], ["Ge", "2a", 0.9993, 0, 0.4831], ["Se", "2a", 0.6307, 0, 0.2102], ["Se", "4b", 0.1311, 0.2315, 0.757], ["S", "2a", 0.0929, 0, 0.2239]], "relaxed_in": "r²SCAN", "starting_structure": "a calculated one from the Open Quantum Materials Database"}, "values": {"host_band_gap_eV": 1.02, "stable_charges": [0, -1], "transition_levels": [{"charges": "0/-1", "above_valence_band_eV": 0.04, "below_conduction_band_eV": 0.98, "kind": "shallow acceptor"}]}, "ground_state": {"method": "r²SCAN", "program": "our DFT code", "energy_above_hull_meV_per_atom": 9, "magnetic_order": "none"}, "notes_on_the_results": {"notes": ["Charges from +1 to −1 were calculated, in a supercell of 48 atoms whose images lie 10.5 Å apart. There, at one mean-value k-point, away from Γ, VASP relaxed ten defect structures with PBEsol, and then, with r²SCAN, the best at each charge that the defect held. A relaxation stops, often at its first step in the second functional, once it is predicted to gain under 4 meV more in the first or 8 meV in the second, and that gain is counted. One that runs out of steps may have up to 50 meV left. The size correction (after Kumagai and Oba) uses a static permittivity of 11.6 to 12.0 by axis, from our DFT code's perturbation theory with r²SCAN. That functional gives this crystal a direct gap of only 0.30 eV, so the permittivity is a rough one, from a coarse k-mesh that avoids the points of high symmetry.", "VASP then ran HSE06 on two of the defect's structures and on the perfect cell, with the atoms held. Those are the states that were stable in r²SCAN or might become so, and the hybrid hasn't tested any other charge. The valence-band top is the perfect cell's highest level, moved by r²SCAN's step from its k-point to the true top, and the gap of 1.0 eV is HSE06's by our DFT code.", "As the Fermi level rises through the gap, the defect's charge goes from 0 to −1. (0/−1) is shallow: no deeper state of its hole was found, and a hydrogen-like model with a calculated band mass of 0.44 free-electron masses binds it by roughly 0.043 eV. No positive state was found to be stable in the gap.", "Counting from the valence-band top, the study from r²SCAN's energies, in the same gap, has (0/−1) shallow, about 0.043 eV from the valence-band top by a hydrogen-like model.", "At a charge of −1, it has 1 S at 2.25 Å and 3 Se at 2.38 Å, where Ge had 1 S at 2.28 Å and 3 Se at 2.40 Å.", "In HSE06 some of the charge is in a band at a charge of 0, so that state is left out.", "These further numbers aren't settled. A state at a charge of 0 isn't counted, since some of the charge is in a band. If it is counted, then by HSE06's own states, at 0 and −1, (0/−1) lies 0.19 eV above the valence-band top. The energy of so spread a hole depends on the cell. At its one k-point, the perfect crystal's highest filled level lies 0.14 eV below the valence-band top, and the hole gains up to 0.12 eV by exchange with itself."], "on_the_method": {"known_error": "Only two deep acceptors' levels were checked, which were 0.06 and 0.13 eV deeper than measured."}}, "run_times": {"this_property": ["Our DFT code, r²SCAN single point (8 atoms, 60 k-points): 16 s on 4 vCPUs (Intel Xeon Platinum 8175M).", "Our DFT code, HSE06 single point with band energies (8 atoms, 80 k-points, bands at 1 k-point): 80 s on 16 vCPUs (AMD EPYC).", "Our DFT code, r²SCAN single point with band energies (8 atoms, 5×5×5 k-mesh, bands at 4 k-points): 15 s on 4 vCPUs (AMD EPYC).", "Our DFT code, r²SCAN DFPT permittivity and Born charges with their ground state (8 atoms, 48 k-points): 2.5 min on 16 vCPUs (AMD EPYC).", "Our DFT code, r²SCAN DFPT Γ-point phonons with their ground state (8 atoms, 48 k-points): 15 min on 16 vCPUs (AMD EPYC).", "pydefect, finite-size charge corrections, 10 runs: 2 s each on 4 vCPUs, summing to 20 s.", "Its runs, timed or not, include those on the perfect crystal, and the semilocal search for the defect's structures."]}}